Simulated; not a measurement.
{"step": "cyclo[C(CHC)CHCHCHCH]* + O* → cyclo[C(CHC)CCHCHCH]* + OH*", "face": "Ru(0001)", "about": "Part of a network of reactions for the thermal atomic layer deposition of Ru on itself. The slab was cut from the crystal at rev-vdW-DF2's lattice (a = 2.711, c = 4.276 Å), and is 6.4 Å thick, with its lowest 50% of atoms held. In rev-vdW-DF2's tests of this slab with Cl, CO and an adatom, a finer k-mesh than the energies' moved an energy of adsorption by up to 0.01 eV (0.5%), a wider cell (where the site was the same) by 0.01 eV (0.6%), and more held layers by 0.07 eV (3.3%), where the percentages are of those energies' mean size.", "method": "Plane-wave PAW DFT in our DFT code. rev-vdW-DF2 made the structures and vibrations, from starts that learned potentials proposed, and r²SCAN+rVV10, optB88-vdW and RPBE are single points on those structures. optB88-vdW is close kin to rev-vdW-DF2, so their agreement shows little, and RPBE has no dispersion, so it binds large fragments too weakly. A star marks what is adsorbed. Each fragment is alone in its cell on a clean face, where a film that grows is crowded and rough. Energies are electronic, with no zero-point energy unless they say so. The slab is Ru64, with its lowest 32 atoms held, in a cell of 1.02 nm² by 22.5 Å, with a dipole correction. Its k-mesh is 2×2 shifted for structures and 3×3 shifted for energies, which are extrapolated from a Gaussian smearing of 0.2 eV. Each energy had a search for lower electronic states. rev-vdW-DF2's also tested for a magnet, and the other methods have spin only where it found one. Wavenumbers are with the slab held still, so by the reduced mass the stretch of a bond to one of its atoms is too low, by up to about half where that atom is much the lighter. Reactants and products are each at their lowest found, and apart, from runs that aren't among those timed here. Atoms count as bonded within 1.22 times the sum of their covalent radii plus 0.1 Å, and hollows of different stacking aren't told apart.", "search": "The learned potential PET-MAD began 18 scans and 40 guesses with the bonds half made, and refined the lowest, which it also tried at 24 other places. Another learned potential climbed from 32 copies of the lowest tops. DFT tried 3 of the lowest paths, and a lower one may exist. Moves between sites and conformers are taken to be faster than the step. One calculator jumped between all these structures, which is the likely cause of any warning on its trajectory's energy.", "known_errors": ["Against 15 barriers of small molecules on Ru, Rh, Ir and NiAl, derived from measurements (three are those of functionals that match molecular beams, one of them RPBE), the mean absolute error was 0.41 eV (46% of the mean size) in rev-vdW-DF2, 0.50 (55%) in r²SCAN+rVV10, 0.35 (39%) in optB88-vdW and 0.16 (18%) in RPBE. On average rev-vdW-DF2 put the 7 from the gas 0.56 eV (77%) too low, the 5 splittings on the surface 0.29 eV (31%) too low and the 3 recombinations 0.28 eV (22%) too high. In rev-vdW-DF2, 29 differences between them of over 0.2 eV (0.87 on average) were 58% off, and 86% had the right sign. So rev-vdW-DF2 missed our pass mark (0.2 eV and 25%, with differences under 50% off and 85% right in sign). RPBE met it. Trends between faces are barely tested. No measured case had a halogen, a precursor or a large ligand, or was on Mo or a silicide.", "A random 162 steps were searched again on PET-MAD alone, about three times as hard and from another seed. In rev-vdW-DF2 its top was over 0.1 eV lower (about 14% of a typical barrier) in 24, and that much higher in 11. Only 10 of the lower ones were converged saddles that lead to the products, and those were at most 0.5 eV lower.", "As a test of the program alone, VASP made r²SCAN+rVV10 single points on the same structures for 1099 steps of smaller fragments without spin. Its barriers differed from our DFT code's by a mean 0.004 eV (0.6% of their mean size), and by at most 0.03."], "outcome": "The top is a saddle that was converged on DFT's forces, with a negative curvature along its mode. DFT relaxations from its two sides gave the structures before and after it. Those could stop at 0.05 eV/Å, so either may be a shelf and no true minimum.", "top_above_the_reactants_eV": {"rev-vdW-DF2": 1.87, "r²SCAN+rVV10": 2.0, "optB88-vdW": 1.9, "RPBE": 1.86, "range": "0.14 eV, 7% of their mean size (0.13 eV without RPBE)"}, "reaction_energy_eV": {"rev-vdW-DF2": 1.3, "r²SCAN+rVV10": 1.39, "optB88-vdW": 1.37, "RPBE": 1.3, "range": "0.09 eV, 7% of their mean size (0.09 eV without RPBE)", "signs": "agree"}, "rates": {"about": "By transition-state theory, at kT/h over the highest in free energy of the top and the two sides, with no tunnelling, diffusion or count of equivalent paths. Where two fragments meet, a constant is per site, and is to be multiplied by both coverages. The adsorbate's atoms vibrate harmonically on a rigid slab, with imaginary modes and those under 50 cm⁻¹ raised to that, which understates the entropy of what is loosely bound.", "°C": [200, 300, 400], "forward": {"rev-vdW-DF2_zero_point_change_to_the_top_eV": -0.08, "rev-vdW-DF2_prefactor_over_the_top_at_300_°C_per_s": "4.7e+12", "log10_rate_constant_per_s": {"rev-vdW-DF2": [-6.4, -3.1, -0.7], "r²SCAN+rVV10": [-7.7, -4.1, -1.6], "optB88-vdW": [-6.7, -3.3, -0.9], "RPBE": [-6.3, -3.0, -0.6], "range": [1.4, 1.1, 1.0], "range_without_RPBE": [1.3, 1.0, 0.9]}}, "backward": {"rev-vdW-DF2_zero_point_change_to_the_top_eV": -0.03, "rev-vdW-DF2_prefactor_over_the_top_at_300_°C_per_s": "3.0e+12", "log10_rate_constant_per_s": {"rev-vdW-DF2": [6.7, 7.7, 8.4], "r²SCAN+rVV10": [6.3, 7.4, 8.1], "optB88-vdW": [7.1, 8.0, 8.7], "RPBE": [6.8, 7.8, 8.5], "range": [0.8, 0.6, 0.6], "range_without_RPBE": [0.8, 0.6, 0.6]}}}, "in_rev-vdW-DF2": {"apart": {"cyclo[C(CHC)CHCHCHCH]*": "C to 3 Ru; C to 1 Ru (×5)", "O*": "O to 3 Ru", "cyclo[C(CHC)CCHCHCH]*": "C to 3 Ru (×2); C to 1 Ru (×5)", "OH*": "O to 3 Ru"}, "along_the_path": {"before": {"eV_against_the_top_on_the_structures_mesh": -1.53, "parting_C5–H6_Å": 1.09, "forming_H6–O13_Å": 2.56, "bonded": "C to 3 Ru; C to 1 Ru (×5); O to 3 Ru"}, "top": {"eV_against_the_top_on_the_structures_mesh": 0.0, "parting_C5–H6_Å": 1.73, "forming_H6–O13_Å": 1.05, "bonded": "C to 3 Ru; C to 1 Ru (×4); O to 2 Ru"}, "after": {"eV_against_the_top_on_the_structures_mesh": -0.4, "parting_C5–H6_Å": 2.74, "forming_H6–O13_Å": 0.98, "bonded": "C to 3 Ru; C to 1 Ru (×4); C to 2 Ru (×2); O to 2 Ru"}}, "at_the_top": {"bonds_to_the_slab_Å": {"C1–Ru(s)": [2.02, 2.03, 2.06], "C2–Ru(s)": [2.16], "C5–Ru(s)": [2.03], "C7–Ru(s)": [2.38], "C11–Ru(s)": [2.21], "O13–Ru(s)": [2.08, 2.11]}, "own_bonds_Å": {"C1–C2": 1.44, "C2–C4": 1.46, "C4–C5": 1.45, "C5–C7": 1.47, "C7–C9": 1.44, "C4–C11": 1.48, "C9–C11": 1.45}, "bader_charge_e": -1.53, "bader_charges_e": {"C1": -0.48, "C2": -0.1, "C4": -0.07, "C5": -0.3, "C7": -0.14, "C9": -0.11, "C11": -0.14, "O13": -0.99}, "work_function_eV": {"clean": 5.3, "with_it": 4.74}, "d_band_centre_of_the_bonded_atoms_when_clean_eV": -1.46, "largest_move_of_a_slab_atom_Å": 0.17, "wavenumbers_cm-1": "55i 101 169 207 218 278 319 367 413 452 474 516 553 579 602 683 726 745 767 795 831 865 918 976 994 1028 1075 1104 1131 1203 1250 1289 1308 1322 2162 3032 3067 3073 3100", "structure_Å": "C1 0.00 0.00 1.29; C2 0.99 -0.67 2.10; H3 1.69 -0.10 2.71; C4 1.11 -2.13 2.10; C5 0.05 -3.11 2.01; H6 -1.53 -2.41 2.11; C7 0.67 -4.44 2.14; H8 0.15 -5.31 2.51; C9 2.10 -4.26 2.27; H10 2.78 -5.01 2.67; C11 2.40 -2.85 2.23; H12 3.28 -2.42 2.71; O13 -2.35 -1.90 1.70; Ru(s) -1.46 -0.80 0.13; Ru(s) 1.40 -0.76 -0.02; Ru(s) -0.02 1.64 0.11; Ru(s) -0.03 -3.13 -0.02; Ru(s) 1.35 -5.41 0.07; Ru(s) 2.74 -3.09 0.06; Ru(s) -2.74 -3.06 0.01"}}, "run_times": ["a search for a fragment's poses with the learned potential PET-MAD (76 atoms): 251 s on 16 vCPUs (AMD EPYC).", "a search for a step's saddles with the learned potential PET-MAD (77 atoms): 474 s on 16 vCPUs (AMD EPYC).", "rev-vdW-DF2 search for a saddle and its ends in our DFT code, with the learned potential PET-MAD choosing the steps (77 atoms): 950 s on 16 vCPUs (AMD EPYC).", "rev-vdW-DF2 relaxation of a slab in our DFT code (64 atoms): 29 s on 16 vCPUs (AMD EPYC).", "rev-vdW-DF2 single point on a slab in our DFT code, with a search for lower electronic states, 3 runs (64 to 77 atoms): 16 to 310 s each on 16 vCPUs (AMD EPYC).", "r²SCAN+rVV10 single point on a slab in our DFT code, with a search for lower electronic states, 2 runs (64 to 77 atoms): 130 to 187 s each on 16 vCPUs (AMD EPYC).", "optB88-vdW single point on a slab in our DFT code, with a search for lower electronic states, 2 runs (64 to 77 atoms): 32 to 54 s each on 16 vCPUs (AMD EPYC).", "RPBE single point on a slab in our DFT code, with a search for lower electronic states, 2 runs (64 to 77 atoms): 24 to 32 s each on 16 vCPUs (AMD EPYC).", "searches for saddles and their ends with a learned potential, and not DFT (77 atoms): 16 s on one shared H100.", "rev-vdW-DF2 force constants of an adsorbate by finite differences in our DFT code, 3 runs (77 atoms): 289 to 418 s each on 16 vCPUs (AMD EPYC, Intel Xeon)."]}